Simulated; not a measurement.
{"formula": "Cs2IrH4F10", "space_group": "P2_1/c", "property": "relaxed structure and formation energy", "method": {"name": "r²SCAN", "program": "Our DFT code, and our DFT code for spin–orbit coupling, in r²SCAN's locally collinear form", "known_error": "On oxides and halides in our tests, it missed measured formation enthalpies by 0.07 eV per atom and volumes by 1% on average. Its competing phases and elements may have used any of our builds. Put on one zero, their energies agreed within 0.13 meV per atom in nine of ten, but about one magnetic run in fifty ended in another state."}, "notes": ["A learned potential took the relaxation's first steps, and DFT finished it. No distortion of lower symmetry was looked for, except any that an order of spins or orbitals brings, so the crystal may be unstable against one.", "The values with spin–orbit coupling rest on a further run, with no atom moved and the spins started along c. All the others leave it out. In our tests on six compounds, our DFT code and VASP differed by 0.01 eV per atom on average in the coupling's effect on the formation energy.", "The hull is built from a list of measured and predicted phases of these elements, in the same method. Most of those were relaxed by a learned potential and then loosely by DFT, which in a few left the potential's cell as it was.", "In our tests the cohesive energies of 22 transition metals missed by 0.4 eV per atom on average, and a compound carries its elements' errors in proportion.", "The formation energy leaves out zero-point energy, which matters with so much hydrogen.", "A label such as H1 counts that element's sites, in the structure's order.", "The formation energy is relative to bcc Cs, fcc Ir, H₂ molecules and F₂ molecules.", "Our list of phases has no other structure of this formula, so none was compared.", "The magnetic orders were compared without spin–orbit coupling, which is strong on Ir, and can change which is lowest.", "r²SCAN can choose the wrong magnetic order, or give one to a crystal that really has none."], "caution": "Some of these results are doubtful; see the notes after them.", "values": {"formation_energy_eV_per_atom": -2.09, "energy_above_hull_meV_per_atom": 0, "cohesive_energy_eV_per_atom": 3.66, "band_gap_eV": 0.68, "gap_is_direct": false, "least_direct_gap_eV": 0.69, "density_g_per_cm3": 4.24, "volume_Å3_per_atom": 15.01, "magnetic_order": "ferromagnetic", "kind_of_order_is_decided_in_this_method": false, "net_moment_μB_per_formula_unit": 1.0, "formation_energy_with_spin_orbit_eV_per_atom": -2.107, "band_gap_with_spin_orbit_eV": 0.85, "dimensions_of_bonding": 3, "is_polar": false, "nearest_neighbours_Å": {"H–F": 0.96, "Ir–F": 1.92, "Cs–F": 3.09}, "neighbours": {"Cs": "12 F at 3.09 to 3.38 Å [1 more F at 3.79 Å]", "Ir": "6 F (2 at 1.92, 2 at 1.93 and 2 at 1.99 Å) [IrF₆ octahedron]", "H1": "1 F at 0.96 Å, facing 1 F at 1.53 Å (F–H···F 177°)", "H2": "1 F at 0.97 Å, facing 1 F at 1.47 Å (F–H···F 176°)", "F1": "1 H at 1.53 Å (bonded to another atom), 1 Ir at 1.93 Å and 1 Cs at 3.15 Å", "F2": "1 H at 1.47 Å (bonded to another atom), 1 Ir at 1.99 Å and 2 Cs at 3.23 and 3.38 Å", "F3": "1 Ir at 1.92 Å and 3 Cs (1 at 3.09, 1 at 3.11 and 1 at 3.13 Å)", "F4 and F5": "1 H at 0.96 to 0.97 Å and 3 Cs at 3.10 to 3.37 Å"}, "shortest_distances_of_other_pairs_Å": {"Cs–Ir": 3.94}, "lowest_mixture_of_other_formulas": [{"formula": "Cs2IrF6", "space_group": "P-3m1", "share_of_atoms": 0.529, "formation_energy_eV_per_atom": -2.447, "structure_is_from": "the Materials Project"}, {"formula": "HF", "space_group": "Cmc2_1", "share_of_atoms": 0.471, "formation_energy_eV_per_atom": -1.647, "structure_is_from": "our own calculations"}], "energy_above_that_mixture_meV_per_atom": -20}, "structure": {"cell": {"a": 7.787, "b": 6.928, "c": 10.467, "beta": 115.35}, "sites": [["Cs", "4e", 0.3629, 0.22, 0.8336], ["Ir", "2a", 0, 0, 0], ["H", "4e", 0.1826, 0.5928, 0.0069], ["H", "4e", 0.223, 0.6996, 0.7701], ["F", "4e", 0.0174, 0.7362, 0.9465], ["F", "4e", 0.0493, 0.5848, 0.6941], ["F", "4e", 0.2693, 0.0284, 0.063], ["F", "4e", 0.2883, 0.5062, 0.0415], ["F", "4e", 0.3421, 0.7327, 0.3193]], "relaxed_in": "r²SCAN", "before_relaxation": {"source": "a guess, made by putting other elements into another crystal's structure, and relaxing or resizing it with learned potentials", "space_group": "P2_1/c", "cell": {"a": 7.784, "b": 7.134, "c": 10.54, "beta": 116.53}, "sites": [["Cs", "4e", 0.3628, 0.2183, 0.8347], ["Ir", "2a", 0, 0, 0], ["H", "4e", 0.1861, 0.6032, 0.002], ["H", "4e", 0.2347, 0.703, 0.7719], ["F", "4e", 0.0247, 0.7448, 0.9429], ["F", "4e", 0.0545, 0.5893, 0.691], ["F", "4e", 0.271, 0.0344, 0.0647], ["F", "4e", 0.2908, 0.5159, 0.0378], ["F", "4e", 0.3538, 0.7311, 0.3207]]}}, "notes_on_the_results": {"notes": ["The lowest orders that were compared lie within 1 meV per magnetic atom of each other, so in this method the crystal would order only below about 10 K, if at all, unless other pairs of spins couple more strongly.", "The relaxed crystal is itself among the listed phases, one built by analogy with a form of Cs₂CrH₄F₁₀.", "The magnetic order is undecided, since the lowest states are too close to rank with confidence.", "The band gap is indirect, from Γ to the zone-boundary point k = (0.5, 0.5, −0.5). Both edges of the gap belong to the minority spin. The least direct gap within one spin lies at Γ. Here k is in the reciprocal axes of the conventional cell.", "Without a U, the gap in r²SCAN of a compound with moments on an open d shell can be several times too narrow.", "Spin–orbit coupling takes its largest spin moment from 0.51 to 0.10 μB.", "The two runs' gaps are 0.88 eV with the coupling and 0.70 eV without it, and the gap that is given adds that change to the ground state's own. With the coupling, single spins ended up to 20° from their starting order and axis, so its changes include that.", "With spin–orbit coupling, Ir's spin density can point many ways within each atom, and r²SCAN has no unique form for that. The run with it takes the locally collinear form, which follows the spin's direction at each point. The gap and Ir's spin can depend strongly on that choice, and on the code. The projected form, which is our DFT code's default and takes only the spin along one axis, tends to give narrower gaps, and the multicollinear form wider ones. None is known to be the most accurate. We haven't tested this form's energies or densities of states against another code."]}, "run_times": {"relaxation_and_ground_state": ["The learned potential PET-MAD, first guess at the structure, which DFT may not use (34 atoms): 12 s on 4 vCPUs (Intel Xeon).", "Our DFT code, r²SCAN single point, 18 runs: from 12 s (34 atoms, 36 k-points, light settings) to 73 s (68 atoms, 40 k-points, spin-polarised) on 16 vCPUs (Intel Xeon), summing to 11 min.", "Our DFT code, r²SCAN relaxation (34 atoms, 36 k-points, spin-polarised, 10 steps): 64 s on 16 vCPUs (Intel Xeon).", "Our DFT code, r²SCAN single point with band energies, 2 runs (34 atoms, 80 k-points, spin-polarised): 43 s (bands at 29 k-points) and 1.7 min (bands at 99 k-points) on 16 vCPUs (Intel Xeon).", "Our DFT code, r²SCAN single point with band energies (34 atoms, 24 k-points, bands at 13 k-points, spin-polarised): 67 s on 16 vCPUs (Intel Xeon).", "Our DFT code, r²SCAN+SOC single point with band energies (34 atoms, 24 k-points, bands at 13 k-points, with a search for the band edges over many further k-points): 2.2 min on 16 vCPUs (Intel Xeon).", "Together these used 4.7 vCPU-hours."]}}